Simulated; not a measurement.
{"formula": "YCuO2", "space_group": "P6_3/mmc", "property": "Seebeck coefficient against doping and temperature", "of": {"carriers": "holes"}, "method": {"name": "Boltzmann equation at a constant relaxation time, on HSE06's bands with spin–orbit coupling", "program": "The DFT code and BoltzTraP2 26.3.1", "known_error": "In our only tests with gaps over 1 eV in r²SCAN, on three oxides and TiCoSb, whose gaps reach 2.2 eV, it fell short of all 14 measured coefficients, typically by a third. Our tests had bands that were fitted to HSE06's levels at fewer k-points. Our checks add no k-points between the lines that a note describes, so a value can occasionally be off by several times what they show, above all where many bands cross near an edge, as in a supercell."}, "notes": ["Each mass is that of one parabolic band with as many holes and the same conductivity or Seebeck coefficient.", "The values without an axis are for grains of all orientations side by side.", "While one sign of carrier conducts, the coefficient depends on how the relaxation time changes with energy, and not on its length. The second set of values has scattering in proportion to the density of states, which in doped crystals missed measurements by more, nearly always falling short, and sometimes had the wrong sign.", "Doping only moves the Fermi level in the static crystal's bands, which is crude at 10²¹ per cm³. Phonon drag and polarons are left out, and whether the crystal can be so doped or so heated isn't calculated.", "The remaining notes are on the crystal's structure and ground state.", "r²SCAN binds monovalent Cu in oxides too weakly against divalent Cu and the metal, by about 0.1 eV for each Cu atom in our test against measurement. So it makes Cu₂O unstable against CuO and Cu, though the real one is stable.", "r²SCAN puts Cu's and Ag's filled d levels too high, so such a compound's gap is typically 0.8 to 1.5 eV too narrow, and can close."], "caution": "Some of these results are doubtful; see the notes after them.", "structure": {"cell": {"a": 3.533, "c": 11.329}, "sites": [["Y", "2a", 0, 0, 0], ["Cu", "2c", "1/3", "2/3", 0.25], ["O", "4f", "1/3", "2/3", 0.0904]], "relaxed_in": "r²SCAN", "starting_structure": "a calculated one from the Materials Project"}, "values": {"net_doping_per_cm3": [1e+18, 1e+19, 1e+20, 1e+21], "seebeck_coefficient_microvolt_per_K": {"300 K": [762, 564, 366, 173], "600 K": [830, 631, 433, 236], "900 K": [860, 661, 463, 264]}, "seebeck_coefficient_with_scattering_by_density_of_states_microvolt_per_K": {"300 K": [743, 545, 347, 157], "600 K": [829, 630, 433, 240], "900 K": [876, 678, 480, 284]}, "seebeck_coefficient_by_axis_microvolt_per_K": {"a": {"300 K": [762, 563, 365, 172], "600 K": [829, 630, 432, 235], "900 K": [859, 661, 462, 263]}, "c": {"300 K": [null, null, null, null], "600 K": [851, 653, 454, 254], "900 K": [868, 670, 471, 269]}}, "conductivity_over_relaxation_time_1e18_per_ohm_m_s": {"300 K": [0.01, 0.1, 1.0, 10], "600 K": [0.01, 0.1, 1.0, 10], "900 K": [0.01, 0.1, 1.0, 10]}, "conductivity_over_relaxation_time_by_axis_1e18_per_ohm_m_s": {"a": {"300 K": [0.015, 0.15, 1.5, 15], "600 K": [0.015, 0.15, 1.5, 15], "900 K": [0.015, 0.15, 1.5, 15]}, "c": {"300 K": [null, null, null, null], "600 K": [0.0013, 0.013, 0.13, 1.3], "900 K": [0.0013, 0.013, 0.14, 1.4]}}, "fermi_level_below_the_valence_band_top_eV": {"300 K": [-0.17, -0.11, -0.05, 0.03], "600 K": [-0.38, -0.26, -0.14, -0.01], "900 K": [-0.61, -0.43, -0.25, -0.06]}, "conductivity_mass_in_electron_masses": {"300 K": [2.8, 2.8, 2.8, 2.8], "600 K": [2.7, 2.7, 2.7, 2.7], "900 K": [2.7, 2.7, 2.7, 2.7]}, "seebeck_mass_in_electron_masses": {"300 K": [8.0, 8.0, 8.0, 7.6], "600 K": [6.8, 6.8, 6.7, 6.5], "900 K": [5.7, 5.7, 5.7, 5.5]}, "highest_power_factor_over_relaxation_time_1e10_W_per_m_K2_s": {"300 K": 30, "600 K": 57, "900 K": 72}, "doping_at_that_power_factor_per_cm3": {"300 K": 1e+21, "600 K": 1e+21, "900 K": 1e+21}, "seebeck_coefficient_at_that_power_factor_microvolt_per_K": {"300 K": 173, "600 K": 236, "900 K": 264}, "gap_of_these_bands_eV": 3.93}, "ground_state": {"method": "r²SCAN", "program": "dft", "energy_above_hull_meV_per_atom": 20, "magnetic_order": "none"}, "notes_on_the_results": {"notes": ["HSE06's levels were calculated at every k-point. A rough fit to them, from r²SCAN's bands, served only to choose the first of those k-points.", "The bands have a gap of 3.93 eV, against a gap of 2.95 eV in r²SCAN with spin–orbit coupling.", "Within 0.3 eV of their top, the valence bands have maxima at H (2 valleys, shared by 2 bands). Valleys with a barrier of under 15 meV between them count as one. Where two bands cross, the interpolation can make the crossing look like a valley.", "The sums count the calculated bands' states within 1.2 eV of the band edges, with BoltzTraP2's limit on the Fermi function's argument (fd._FD_XMAX) set to 60. For the second set, our script finds the mean squared velocity at each energy in bins of 0.005 meV, on up to eight randomly shifted k-meshes.", "BoltzTraP2 interpolated the bands from 270 k-points that symmetry leaves distinct, and misses further points near the edges by about 1 meV. The crystal's lattice planes lie up to 11.3 Å apart, so each k-point near a band edge was put on a line of 16 across the zone, at right angles to those planes. As a check, the sums were repeated with lines of half as many, and with a Fourier series that is smoother from one line to the next, each time with other random shifts. That changes the given tables of Seebeck coefficients and conductivities by 5% or less, with a coefficient's size taken as at least 86 μV/K and at most 500. Any that it changes by over 5%, or doesn't give, is null, as is an axis's coefficient wherever its conductivity is. So is any mass or power factor that rests on one, or itself changes by over 10%, or whose best doping isn't settled.", "The highest power factor is sought among the dopings of 10¹⁷ to 10²¹ per cm³ that give the coefficient the carriers' own sign, and leave the Fermi level within 0.5 eV of the gap. At 300, 600 and 900 K it is still rising at one of those limits."]}, "run_times": {"this_property": ["r²SCAN+SOC single point with band energies, 3 runs (8 atoms, 98 k-points): from 15 s (bands at 28 k-points) to 19 s (bands at 98 k-points) on 16 vCPUs (AMD EPYC), summing to 51 s.", "r²SCAN+SOC single point with band energies (8 atoms, 98 k-points, bands at 10 k-points): 23 s on 4 vCPUs (AMD EPYC).", "Gaussian-process model of a hybrid's correction to the bands, 4 runs: 1 to 2 s each on 4 vCPUs, summing to 6 s.", "HSE06+SOC single point with band energies, 3 runs (8 atoms, 50 k-points, light settings): from 3.5 min (bands at 14 k-points) to 4.6 min (bands at 18 k-points) on 16 vCPUs (AMD EPYC), summing to 12 min.", "HSE06+SOC single point with band energies, 2 runs (8 atoms, 50 k-points, light settings): 3.6 min (bands at 143 k-points) and 4.3 min (bands at 159 k-points) on 16 vCPUs (Intel Xeon).", "BoltzTraP2, band interpolation and Boltzmann transport, 3 runs (8 atoms, 8 bands): from 26 s (150 irreducible k-points) to 35 s (270 irreducible k-points) on 4 vCPUs (Intel Xeon), summing to 87 s.", "BoltzTraP2, band interpolation and search for valleys (8 atoms, 8 bands, 127 irreducible k-points): 4 s on 4 vCPUs (Intel Xeon).", "Together these used 5.8 vCPU-hours."]}}